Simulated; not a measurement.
{"formula": "MoCu4", "space_group": "I4/mmm", "property": "plasma frequency and Fermi velocity", "method": {"name": "r²SCAN", "program": "The DFT code and BoltzTraP2 26.3.1", "known_error": "In our tests on 28 metals, its plasma frequencies missed the measured ones by 13% in the median and were mostly too high, most of all in the magnets Fe and FeSn, at 1.7 and 2.6 times the measured."}, "notes": ["BoltzTraP2 interpolated the bands from 1872 irreducible k-points. The sums over the Fermi surface are at 300 K, without spin–orbit coupling. The plasma frequency is Drude's, unscreened. All electrons are taken to have one mean free path λ, which isn't calculated. Correlations that make electrons heavier are left out."], "values": {"plasma_frequency_eV": 6.5, "rms_fermi_velocity_1e5_m_per_s": 7.23, "resistivity_times_mean_free_path_1e-16_ohm_m2": 9.21, "lowest_plasma_frequency_eV": 4.53, "highest_plasma_frequency_eV": 7.28, "resistivity_times_mean_free_path_along_best_axis_1e-16_ohm_m2": 7.52, "resistivity_times_mean_free_path_along_worst_axis_1e-16_ohm_m2": 16.7}, "structure": {"cell": {"a": 2.562, "c": 18.747}, "sites": [["Mo", "2a", 0, 0, 0], ["Cu", "4e", 0, 0, 0.2034], ["Cu", "4e", 0, 0, 0.3909]], "relaxed_in": "r²SCAN", "starting_structure": "a calculated one from the Alexandria database"}, "ground_state": {"method": "r²SCAN", "program": "dft", "energy_above_hull_meV_per_atom": 106, "magnetic_order": "none"}, "notes_on_the_results": {"notes": ["The plasma frequency is 7.28 eV in the ab plane and 4.53 along c, with a root mean square of 6.50. On their own k-mesh, these sums have 0.38 states per eV and atom at the Fermi level.", "The resistivity times λ is 7.52 × 10⁻¹⁶ Ω m² in the ab plane and 16.7 along c, with a harmonic mean of 9.21."]}, "run_times": {"this_property": ["r²SCAN single point with band energies, 5 runs (5 atoms, 675 k-points): from 11 s (bands at 320 k-points) to 34 s (bands at 273 k-points) on 4 vCPUs (Intel Xeon), summing to 2.1 min.", "r²SCAN single point with band energies, 3 runs (5 atoms, 675 k-points): from 5 s (bands at 828 k-points) to 12 s (bands at 936 k-points) on 16 vCPUs, summing to 28 s.", "BoltzTraP2, band interpolation and Boltzmann transport, 4 runs (5 atoms, 5 bands): from 14 s (273 irreducible k-points) to 43 s (1,872 irreducible k-points) on 4 vCPUs (AMD EPYC), summing to 89 s.", "Together these used 22 vCPU-minutes."]}}